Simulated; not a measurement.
{"formula": "CaFe3(CO3)4", "space_group": "R3", "property": "altermagnetism and spin splitting", "method": {"name": "r²SCAN+U (U = 2.5 eV on Fe)", "program": "dft", "known_error": "Its classing of a given order agreed with a second analysis for all 137 antiferromagnets in our tests, so it is as sure as the calculated order and structure."}, "notes": ["These values belong to the calculated collinear order, which may well not be the real one, and another order would have others.", "The remaining notes are on the crystal's structure and ground state.", "In our tests on oxides, the gap in r²SCAN with a U missed measured ones by 0.5 eV on average, and was about as often too wide as too narrow.", "r²SCAN+U can choose the wrong magnetic order, or give one to a crystal that really has none.", "With a U, an order of the d orbitals can distort a crystal far more than it really does."], "caution": "The crystal's structure or ground state is in some doubt; see the notes after the results.", "structure": {"cell": {"a": 9.598, "c": 7.982}, "sites": [["Ca", "3a", 0, 0, 0], ["Fe", "9b", 0.0066, 0.5422, 0.0175], ["C", "3a", 0, 0, 0.519], ["C", "9b", 0.1264, 0.3337, 0.8533], ["O", "9b", 0.0151, 0.6, 0.5403], ["O", "9b", 0.1288, 0.4531, 0.4991], ["O", "9b", 0.1346, 0.1331, 0.5192], ["O", "9b", 0.1405, 0.4733, 0.8568]], "relaxed_in": "r²SCAN+U (U = 2.5 eV on Fe)", "starting_structure": "a calculated one from the Alexandria database"}, "values": {"is_altermagnet": false, "largest_spin_moment_within_a_sphere_μB": 3.46}, "ground_state": {"method": "r²SCAN+U", "program": "dft", "energy_above_hull_meV_per_atom": 18, "magnetic_order": "antiferromagnetic"}, "notes_on_the_results": {"notes": ["In the calculated order, spins are parallel out to 3.41 Å, and opposed in 2/3 of the Fe–Fe pairs at 4.33 Å and in 2/3 at 4.75 Å. The real crystal's pattern can be another.", "It isn't an altermagnet, since a translation takes one spin's atoms to the other's, which makes the two spins' bands the same at every k-point. None of the orders that were searched is one.", "The remaining notes are on the crystal's structure and ground state.", "The crystal's relaxation began in space group R32 with 20 atoms in the primitive cell, and didn't keep that symmetry."]}}